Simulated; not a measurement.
{"formula": "TaNbAu4", "space_group": "Cmmm", "property": "plasma frequency and Fermi velocity", "method": {"name": "r²SCAN", "program": "The DFT code and BoltzTraP2 26.3.1", "known_error": "In our tests on 28 metals, its plasma frequencies missed the measured ones by 13% in the median and were mostly too high, most of all in the magnets Fe and FeSn, at 1.7 and 2.6 times the measured."}, "notes": ["BoltzTraP2 interpolated the bands from 5888 irreducible k-points. The sums over the Fermi surface are at 300 K, without spin–orbit coupling. The plasma frequency is Drude's, unscreened. All electrons are taken to have one mean free path λ, which isn't calculated. Correlations that make electrons heavier are left out."], "structure": {"cell": {"a": 4.138, "b": 12.237, "c": 4.133}, "sites": [["Ta", "2a", 0, 0, 0], ["Nb", "2c", 0.5, 0, 0.5], ["Au", "4i", 0, 0.3381, 0], ["Au", "4j", 0, 0.1621, 0.5]], "relaxed_in": "r²SCAN", "starting_structure": "a calculated one from the Alexandria database"}, "values": {"plasma_frequency_eV": 6.74, "rms_fermi_velocity_1e5_m_per_s": 7.19, "resistivity_times_mean_free_path_1e-16_ohm_m2": 8.41, "lowest_plasma_frequency_eV": 5.59, "highest_plasma_frequency_eV": 7.29, "resistivity_times_mean_free_path_along_best_axis_1e-16_ohm_m2": 7.24, "resistivity_times_mean_free_path_along_worst_axis_1e-16_ohm_m2": 12.4}, "ground_state": {"method": "r²SCAN", "program": "dft", "energy_above_hull_meV_per_atom": 15, "magnetic_order": "none"}, "notes_on_the_results": {"notes": ["The plasma frequency is 7.29 eV along a, 7.21 along c and 5.59 along b, with a root mean square of 6.74. On their own k-mesh, these sums have 0.59 states per eV and atom at the Fermi level.", "The resistivity times λ is 7.24 × 10⁻¹⁶ Ω m² along a, 7.25 along c and 12.4 along b, with a harmonic mean of 8.41."]}, "run_times": {"this_property": ["r²SCAN single point with band energies (6 atoms, 400 k-points, bands at 132 k-points): 17 s on 4 vCPUs (AMD EPYC).", "r²SCAN single point with band energies, 12 runs (6 atoms, 400 k-points): from 7 s (bands at 320 k-points) to 15 s (bands at 1,472 k-points) on 16 vCPUs (AMD EPYC), summing to 2.3 min.", "BoltzTraP2, band interpolation and Boltzmann transport, 4 runs (6 atoms, 6 bands): from 17 s (132 irreducible k-points) to 54 s (2,203 irreducible k-points) on 4 vCPUs (AMD EPYC), summing to 1.9 min.", "BoltzTraP2, band interpolation and Boltzmann transport (6 atoms, 6 bands, 5,888 irreducible k-points): 3.7 min on 32 vCPUs (AMD EPYC).", "Together these used 2.7 vCPU-hours."]}}